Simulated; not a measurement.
{"formula": "CaMnO2Br", "space_group": "C2/m", "property": "effective masses", "method": {"name": "r²SCAN+U without spin–orbit coupling or phonons, as the bare bands' conductivity masses, averaged over each edge's carriers at 300 K", "program": "The DFT code and BoltzTraP2 26.3.1"}, "notes": ["A carrier's mass is the harmonic mean over directions.", "The distance to the next band is the least at one k-point, among the states within 0.1 eV of the edge.", "The moments are held in their order, which a real crystal may have lost at 300 K. Another order, even of nearly the same energy, can halve or double a heavy mass.", "Values are capped at 50 mₑ. A heavier mass is only rough, and the interpolation's noise can make it far too light.", "These masses can depend strongly on the U, and with the same U two codes differed by a quarter in one of our tests. Real carriers in such a crystal may hop as small polarons, which are left out.", "Coordinates of k are in the reciprocal axes of the conventional cell.", "The remaining notes are on the crystal's structure and ground state.", "In our tests on oxides, the gap in r²SCAN with a U missed measured ones by 0.5 eV on average, and was about as often too wide as too narrow.", "r²SCAN+U can choose the wrong magnetic order, or give one to a crystal that really has none."], "caution": "Some of these results are doubtful; see the notes after them.", "structure": {"cell": {"a": 10.038, "b": 3.827, "c": 9.236, "beta": 102.87}, "sites": [["Ca", "4i", 0.1012, 0, 0.2801], ["Mn", "4i", 0.3528, 0, 0.9784], ["O", "4i", 0.1936, 0, 0.063], ["O", "4i", 0.4738, 0, 0.8501], ["Br", "4i", 0.1628, 0, 0.6248]], "relaxed_in": "r²SCAN+U (U = 1.7 eV on Mn)", "starting_structure": "a calculated one from the Open Quantum Materials Database"}, "values": {"electron_mass_mₑ": 1.3, "electron_masses_by_direction_mₑ": {"along b": 0.47, "at 4° from a": 4.8, "at 4° from the normal to the ab plane": 24}, "electron_density_of_states_mass_mₑ": 2.9, "effective_density_of_conduction_states_at_300_K_per_cm3": 1.3e+20, "conduction_bottom_at": "zone-boundary point k = (1, 0, −0.5)", "distance_to_the_next_conduction_band_of_its_spin_eV": 2.29, "hole_mass_mₑ": 5.0, "hole_masses_by_direction_mₑ": {"along b": 2.5, "along [101]": 5.2, "at 5° from [10−1]": "over 50"}, "hole_density_of_states_mass_mₑ": 14, "effective_density_of_valence_states_at_300_K_per_cm3": 1.4e+21, "valence_top_at": "near k = (1, 0.17, −0.5)", "distance_to_the_next_valence_band_of_its_spin_eV": 0.45}, "ground_state": {"method": "r²SCAN+U", "program": "dft", "energy_above_hull_meV_per_atom": 21, "magnetic_order": "antiferromagnetic"}, "notes_on_the_results": {"notes": ["Holes, whose edge lies at a point near k = (1, 0.17, −0.5): 2.47 mₑ along b, 5.20 along [101] and 260 at 5° from [10−1], with a harmonic mean of 4.99. Their density-of-states mass, with all bands and valleys, is 14.4 mₑ. At the edge's own wavevector, the next band of its spin lies 1.02 eV lower. Among the states within 0.1 eV of the edge, that vertical distance falls to about 0.45 eV.", "HSE06 puts the valence top near k = (0, 0.16, 0.5), so the holes' masses may differ from these.", "The gap of these bands, 1.48 eV, is well under HSE06's, 2.82, but HSE06 can overstate the gaps of such compounds, so either may be the nearer."], "on_the_method": {"known_error": "We have no test on magnets or on bands as narrow as its holes', whose masses depend strongly on the functional and the U, and whose real carriers often hop as small polarons."}}, "run_times": {"this_property": ["r²SCAN+U single point with band energies, 6 runs (10 atoms, 225 k-points, spin-polarised): from 20 s (bands at 1 k-point) to 79 s (bands at 256 k-points) on 16 vCPUs (Intel Xeon), summing to 4.8 min.", "BoltzTraP2, band interpolation and Boltzmann transport (10 atoms, 4 bands, 621 irreducible k-points): 12 s on 4 vCPUs (AMD EPYC).", "Together these used 78 vCPU-minutes."]}}